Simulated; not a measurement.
{"formula": "Sc4AuC2As", "space_group": "P-6m2", "property": "band gap", "method": {"name": "HSE06, without phonons or spin–orbit coupling", "program": "dft", "known_error": "In our tests HSE06 closed several narrow gaps, of up to 0.3 eV, and an optical one of 0.75 eV. A zero can also be false where the real crystal has a lower symmetry."}, "caution": "The crystal's structure or ground state is in some doubt; see the notes after the results.", "structure": {"cell": {"a": 3.432, "c": 12.994}, "sites": [["Sc", "2g", 0, 0, 0.352], ["Sc", "2h", "1/3", "2/3", 0.1653], ["Au", "1a", 0, 0, 0], ["C", "2i", "2/3", "1/3", 0.252], ["As", "1d", "1/3", "2/3", 0.5]], "relaxed_in": "r²SCAN", "starting_structure": "a calculated one from the Open Quantum Materials Database"}, "values": {"band_gap_eV": 0.0}, "ground_state": {"method": "r²SCAN", "program": "dft", "energy_above_hull_meV_per_atom": 83, "band_gap_eV": 0.0, "band_gap_with_spin_orbit_eV": 0.0, "magnetic_order": "ferromagnetic", "kind_of_order_is_decided_in_this_method": false}, "notes_on_the_results": {"notes": ["Neither spin has a gap at the Fermi level in HSE06.", "The remaining notes are on the crystal's structure and ground state.", "DFT often gives a metal weak moments that the real one lacks, so this one's may not be real."]}, "run_times": {"this_property": ["HSE06 single point with band energies (8 atoms, 192 k-points, bands at 6 k-points, spin-polarised): 1.9 min on 16 vCPUs (AMD EPYC)."]}}